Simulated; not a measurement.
{"formula": "Ca3Fe2Ga2O10", "space_group": "Pc", "property": "Bader charges", "method": {"name": "r²SCAN+U (U = 2.5 eV on Fe), with Bader's analysis of the density", "program": "our DFT code", "known_error": "In our tests on over 100 crystals, our DFT code's and VASP's mean charges of an element differed by 0.01 e in the median, and by about 0.3 e at most, in perchlorates, where our DFT code's match a calculation with all the electrons."}, "notes": ["Sites are numbered by element in the order of the structure's list, and are given only where an element's atoms differ by 0.05 e or more.", "A Bader charge is not an oxidation state: in a salt it's usually smaller, and in an alloy it also counts how the atoms share the space.", "Our own script averages the atoms' charges, and gives any maximum of the density on a bond between two like atoms of a non-metal or metalloid to those atoms.", "The remaining notes are on the crystal's structure and ground state.", "In our tests on oxides, the gap in r²SCAN with a U missed measured ones by 0.5 eV on average, and was about as often too wide as too narrow.", "r²SCAN+U can choose the wrong magnetic order, or give one to a crystal that really has none."], "values": {"mean_charges_e": {"Ca": 1.59, "Fe": 1.94, "Ga": 1.92, "O": -1.25}, "charges_of_unlike_sites_e": {"O1": -1.3, "O2": -1.2, "O3": -1.22, "O4": -1.19, "O5": -1.33, "O6": -1.38, "O7": -1.29, "O8": -1.17, "O9": -1.2, "O10": -1.2}, "mean_basin_volumes_Å3": {"Ca": 11.5, "Fe": 7.2, "Ga": 8.9, "O": 14.4}}, "structure": {"cell": {"a": 5.747, "b": 5.427, "c": 14.552, "beta": 111.45}, "sites": [["Ca", "2a", 0, 0.2285, 0], ["Ca", "2a", 0.1303, 0.2719, 0.2271], ["Ca", "2a", 0.6842, 0.2298, 0.7022], ["Fe", "2a", 0.0797, 0.2539, 0.609], ["Fe", "2a", 0.5653, 0.264, 0.1068], ["Ga", "2a", 0.3992, 0.183, 0.8637], ["Ga", "2a", 0.7172, 0.3112, 0.3668], ["O", "2a", 0.1237, 0.268, 0.753], ["O", "2a", 0.303, 0.0007, 0.6348], ["O", "2a", 0.3486, 0.4882, 0.1351], ["O", "2a", 0.36, 0.2814, 0.9761], ["O", "2a", 0.4378, 0.1503, 0.3625], ["O", "2a", 0.6816, 0.3442, 0.8581], ["O", "2a", 0.7592, 0.2319, 0.249], ["O", "2a", 0.7845, 0.0373, 0.0938], ["O", "2a", 0.8358, 0.4868, 0.5951], ["O", "2a", 0.9925, 0.2149, 0.4726]], "relaxed_in": "r²SCAN+U (U = 2.5 eV on Fe)", "starting_structure": "a calculated one from the Materials Project"}, "ground_state": {"method": "r²SCAN+U", "program": "our DFT code", "energy_above_hull_meV_per_atom": 95, "magnetic_order": "ferromagnetic"}, "notes_on_the_results": {"notes": ["The remaining notes are on the crystal's structure and ground state.", "The gap depends on the magnetic order: on the k-points of the final runs in r²SCAN+U, an order with opposed spins at +1.6 meV per Fe has a gap about 0.5 eV wider than the given order's."]}, "run_times": {"this_property": ["Our DFT code, r²SCAN+U single point with Bader charges (34 atoms, 96 k-points, spin-polarised): 1.9 min on 16 vCPUs (AMD EPYC)."]}}